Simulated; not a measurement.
{"formula": "Rh3PtZn4", "space_group": "P4/mmm", "property": "optical response and colour of a metal", "method": {"name": "r²SCAN", "program": "dft", "known_error": "In our tests on 21 metals, its reflectance near 633 nm missed the measured one by 4 percentage points in the median, but by 19 to 28 in copper, TiN and AuAl₂, and in an earlier test by 38 in VN."}, "notes": ["The spectrum is that of independent particles, without local fields or spin–orbit coupling. The free electrons' damping isn't calculated, but taken as 0.1 eV. The transitions between bands are smeared by 0.1 eV, and their lifetimes, which would smooth peaks and dips, are left out.", "A reflectance is a flat surface's at normal incidence, and the colour is that of its mirror reflection in daylight. They and ε are means over polarisations. The film is free-standing and has that mean ε, and the sunlight is AM1.5G. The sphere is far smaller than the wavelength, and a value for a range is a mean over photon energy.", "The lowest plasmon is taken as the first energy at which ε₁ rises through zero with an ε₂ under 2, or under 5 if that zero is sharp. The strongest peak of energy loss can lie far higher. Over 8 eV ε₁ often grazes zero, so the plasmon can be many eV wide, and another zero could have counted. Its energy hasn't been tested against measurement."], "structure": {"cell": {"a": 3.001, "c": 11.969}, "sites": [["Rh", "1a", 0, 0, 0], ["Rh", "2g", 0, 0, 0.2473], ["Pt", "1b", 0, 0, 0.5], ["Zn", "2h", 0.5, 0.5, 0.1235], ["Zn", "2h", 0.5, 0.5, 0.3688]], "relaxed_in": "r²SCAN", "starting_structure": "a calculated one from the Alexandria database"}, "values": {"unscreened_plasma_energy_of_free_electrons_eV": 6.09, "least_unscreened_plasma_energy_over_polarisations_eV": 5.17, "polarisation_of_plasmon_and_onset": "across c", "lowest_plasmon_eV": 19.24, "interband_onset_eV": null, "reflectance_percent": {"450 nm": 52, "550 nm": 54, "633 nm": 53, "650 nm": 53}, "permittivity_at_633_nm": {"ε1": -2.3, "ε2": 16}, "interband_ε2": {"0.5 eV": 53, "0.75 eV": 24, "1 eV": 18, "1.25 eV": 17, "1.5 eV": 15, "2 eV": 16, "3 eV": 11, "5 eV": 5.3}, "plasmonic_quality_−ε1/ε2_at_633_nm": 0.14, "colour_CIELAB": {"L*": 78, "a*": -1, "b*": 1, "C*": 2}, "sunlight_absorbed_by_an_opaque_piece_percent": 36, "daylight_through_a_10_nm_film_percent": 27, "width_of_hyperbolic_range_eV": 0.0, "absorption_of_a_small_sphere_in_water_um2_per_um3": {"400 to 700 nm": 19, "700 to 1350 nm": 6.6}, "mean_interband_ε2_from_800_to_2500_nm": 22}, "ground_state": {"method": "r²SCAN", "program": "dft", "energy_above_hull_meV_per_atom": 15, "magnetic_order": "none"}, "notes_on_the_results": {"notes": ["The free electrons' plasma energy is 6.09 eV (6.5 across c and 5.2 along c). The plasmon is given for light polarised across c, where the crystal conducts best. That polarisation's ε₁ first rises through zero at 4.45 eV, but with an ε₂ of 5.1 that is too damped to count as a plasmon. The lowest zero that is sharp, or has little loss, is the plasmon at 19.24 eV.", "Up to 8 eV, the mean ε₂ of the transitions between bands has a local peak of 7.3 at 5.8 eV. For light polarised across c, the ε₂ of the transitions between bands is already over 1 at 0.3 eV, the lowest energy that is looked at, so no onset is given. A clear window, in which it stays under 1 just above the plasmon, is looked for only where the plasmon lies under 5 eV.", "At 633 nm, depending on the polarisation, it reflects 54% across c and 51% along c, a contrast of 3 points.", "Between 0.5 and 5 eV, a small sphere of it in water absorbs with its most prominent peak at 4.36 eV, where its cross-section for each volume is 69 μm² per μm³ and ε is −1.6 + 5.3i for the polarisation that absorbs most. The sphere's plasmon needs ε₁ near −3.5 and a small ε₂.", "From 4.46 eV to 4.67 eV, ε₁ is negative for one polarisation and positive for another, and that is the widest of several such stretches. But to count as hyperbolic it has to be larger in size than ε₂ in both, and no such range is 0.05 eV wide. Within that stretch it comes nearest at 4.57 eV, where ε is 0.53 + 5.0i across c and −0.47 + 4.7i along c.", "The remaining notes are on the crystal's structure and ground state.", "The crystal lies 15 meV per atom above another structure of this formula, one built by analogy with a form of Sc₄Rh₃Pt, in space group R-3m."]}, "run_times": {"this_property": ["r²SCAN single point with independent-particle optics (8 atoms, 588 k-points, 147-point k-mesh for the optics, 115 bands, k·p interpolation between the k-points): 1.8 min on 4 vCPUs (Intel Xeon)."]}}